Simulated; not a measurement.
{"formula": "Na3MoO4Cl", "space_group": "P4/nmm", "property": "relaxed structure and ground state", "method": {"name": "PBE0", "program": "dft", "in_general": "The crystal is relaxed with density functional theory in a plane-wave PAW code, using PBE0, a hybrid functional with a quarter of exact exchange, with spin. DFT starts from a learned potential's guess (PET-MAD or PET-OMat) where that lies near the starting structure, and from the starting structure too where the guess goes far. A few collinear magnetic orders are tried wherever a moment survives, and the relaxation keeps the starting symmetry unless such an order lowers it. All this is at 0 K, for perfectly ordered crystals, without zero-point energy, spin–orbit coupling, a Hubbard U or long-range dispersion forces. Here r²SCAN relaxes each crystal first and searches its magnetic orders. PBE0 then relaxes it again on a coarser k-mesh, and its energy is corrected to the usual mesh by the change that r²SCAN shows between the two. In HSE06, where we tested it, that leaves an error of about 2 meV per atom in an insulator, and up to 20 in a metal. Where both functionals give a crystal no moments and a gap of over 0.15 eV, and r²SCAN shows that the coarser mesh displaces its structure, that is corrected in the same way."}, "values": {"volume_Å3_per_atom": 16.73, "density_g_per_cm3": 2.92, "formation_energy_eV_per_atom": -2.061, "band_gap_eV": 6.84, "least_direct_gap_eV": 6.86, "magnetic_order": "none"}, "structure": {"origin_choice": 2, "cell": {"a": 7.505, "c": 5.347}, "sites": [["Na", "2c", 0.25, 0.25, 0.3618], ["Na", "4d", 0, 0, 0], ["Mo", "2b", 0.75, 0.25, 0.5], ["O", "8i", 0.25, 0.5624, 0.3029], ["Cl", "2c", 0.25, 0.25, 0.847]], "relaxed_in": "PBE0", "starting_structure": "a measured one from the Crystallography Open Database", "before_relaxation": {"space_group": "P4/nmm", "origin_choice": 2, "cell": {"a": 7.494, "c": 5.341}, "sites": [["Na", "2c", 0.25, 0.25, 0.3642], ["Na", "4d", 0, 0, 0], ["Mo", "2b", 0.75, 0.25, 0.5], ["O", "8i", 0.25, 0.5616, 0.3025], ["Cl", "2c", 0.25, 0.25, 0.8478]]}}, "measured": ["Measured at an unlisted temperature: a = 7.494 Å and c = 5.341 Å (Han et al., Journal of Solid State Chemistry, 2016; COD 1561543). The relaxed volume is 0.4% larger. In the measured cell, the relaxed fractional coordinates put every atom within 0.02 Å of its measured place."], "notes_on_the_results": {"notes": ["Relaxed Na₃MoO₄Cl: space group P4/nmm, 18 atoms in the primitive cell, 16.73 Å³ per atom, 2.92 g/cm³", "Neighbours: Na1 has 4 O at 2.37 Å and 2 Cl at 2.59 and 2.75 Å [NaO₄Cl₂ octahedron, angles 82 to 98°]. Na2 has 4 O at 2.52 Å and 2 Cl at 2.78 Å [NaO₄Cl₂ octahedron, angles 79 to 101°]. Mo has 4 O at 1.76 Å [MoO₄ tetrahedron]. O has 1 Mo at 1.76 Å and 3 Na (1 at 2.37 and 2 at 2.52 Å). Cl has 6 Na (1 at 2.59, 1 at 2.75 and 4 at 2.78 Å). The shortest Na–Na distance is 3.28 Å and Na–Mo 3.77 Å.", "Formation energy: −2.061 eV per atom, from bcc Na (space group Im-3m), bcc Mo (space group Im-3m), O₂ molecules and Cl₂ molecules.", "Magnetism: no moments.", "r²SCAN had relaxed the crystal to 16.38 Å³ per atom.", "Band gap (PBE0): 6.84 eV, indirect, from R to Γ. The least direct gap is 6.86 eV, at Γ. On this structure r²SCAN's gap is 4.97 eV, from A to Γ, and its least direct gap is 4.99 eV."]}, "run_times": {"this_calculation": ["r²SCAN single point, 4 runs (18 atoms): from 5 s (3×3×3 k-mesh) to 10 s (175 k-points) on 4 vCPUs (AMD EPYC), summing to 34 s.", "r²SCAN relaxation (18 atoms, 45 k-points, 4 steps): 8 s on 4 vCPUs (AMD EPYC).", "PBE0 relaxation (18 atoms, 3×3×3 k-mesh, 6 steps): 58 s on 16 vCPUs (Intel Xeon).", "r²SCAN single point with band energies (18 atoms, 45 k-points, bands at 39 k-points): 10 s on 16 vCPUs (AMD EPYC).", "r²SCAN single point with band energies (18 atoms, 45 k-points, bands at 23 k-points): 9 s on 4 vCPUs (AMD EPYC).", "PBE0 single point with band energies (18 atoms, 16 k-points, bands at 1 k-point): 17 s on 16 vCPUs (Intel Xeon).", "Together these used 26 vCPU-minutes."]}}